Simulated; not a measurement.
{"material": "bilayer ZnPS₃", "family": "van der Waals bilayers", "design": {"layer": "ZnPS3"}, "joint": "bilayer ZnPS₃", "method": "Two layers in vacuum, at 0 K, with their atoms and lattice relaxed in r²SCAN+rVV10 (PAW, 500 eV, and 700 eV for the lattice). They are also pressed up to 1.2 Å closer and relaxed again, and the lower minimum is kept. Stiffnesses are those between the layers' centres of mass, with each plane of atoms free to move as a whole, and that for shear is the mean of two directions. The parted layers keep the joint's lattice. Where a crystal has two unlike gaps that alternate, only one is calculated. Band gaps are found on a k-mesh, where any spin–orbit shift is r²SCAN's, and any shift to HSE06 is interpolated from a mesh that may be coarser. Energies and forces have no spin–orbit coupling or dipole correction. No other stacking, magnetic order or charge-density wave is sought.", "check_against_measurements": {"summary": "Against the shear modes of few-layer graphene, hBN and 18 stacks of chalcogenides, measured by Raman scattering or pump and probe, the mean shear stiffness was 38% off in a change between two of them, and it met the check's bar only without Bi₂Te₃ (Zhao et al., 2014), which had been set aside beforehand. It was too low in every case, and by 26 to 62% in the tellurides, among them MnBi₂Te₄ (Bartram et al., 2022), the only magnet or ternary, and one crystal's softer direction was threefold off (Froehlicher et al., 2017). Against breathing modes the normal stiffness was too low in 17 of 20 crystals, and most of its error is from Bi₂Te₃ and MnBi₂Te₄, whose measurements others contradict. The gap was 0.15 Å wider on average than 26 bulk crystals' (Crystallography Open Database), or 0.08 Å without the four whose outermost atoms are pnictogens. The work of separation missed its bar, and at 0.19 J/m² off in a change did no better than predicting none.", "properties": {"shear stiffness": {"bar": "met", "least_change_taken_as_resolved": "40%"}, "normal stiffness": {"bar": "missed, with an error in a change of 76% on all 20 crystals, against a bar of 28%, and 104% for predicting no change", "least_change_taken_as_resolved": "80%"}, "gap between the layers": {"bar": "missed, with an error in a change of 0.33 Å, against a bar of 0.15, and 0.64 for predicting no change", "least_change_taken_as_resolved": "0.35 Å"}}, "failed": {"work of separation": "an error in a change of 0.19 J/m², against a bar of 0.10 and 0.19 for predicting no change"}}, "start": "The layers began as they lie in a library's structure of the crystal, which a learned potential had relaxed. Their gap began at 3.99 Å. Once relaxed, they were pressed 1.2 Å closer and relaxed again, which led to the same energy, within 0.002 J/m².", "spins": "The calculation has no spin polarisation.", "k_mesh": [11, 11], "values": {"normal_stiffness_GPa_per_nm": 54.5, "breathing_mode_per_cm": 38.3, "breathing_mode_share_of_rigid_motion": 1.0, "shear_stiffness_GPa_per_nm": 12.3, "shear_modes_per_cm": [18.0, 18.5], "gap_between_outermost_nuclei_angstrom": 3.283, "nearest_atoms": "P–S", "nearest_distance_angstrom": 3.79, "work_of_separation_J_per_m2": 0.256, "rigid_pull_angstrom_and_J_per_m2": [[-0.358, 0.0552], [-0.178, 0.0111], [0.002, 0.0], [0.182, 0.0078], [0.362, 0.0255], [0.542, 0.0474], [0.722, 0.0702], [0.902, 0.0921], [1.082, 0.112]], "one_layer_as_it_lies_in_the_joint": {"method": "HSE06 plus r²SCAN's spin–orbit shift", "band_gap_eV": 3.4}, "bilayer": {"method": "HSE06 plus r²SCAN's spin–orbit shift", "band_gap_eV": 3.31}}, "structure_before_relaxing": {"lattice_angstrom": [[6.0105, 0.0, 0.0], [-3.0049, 5.2054, 0.0], [0.0, 0.0, 25.92]], "symbols": ["Zn", "P", "S", "Zn", "P", "S", "S", "S", "S", "S", "Zn", "P", "S", "Zn", "P", "S", "S", "S", "S", "S"], "positions_angstrom": [[-0.002, 3.472, 9.348], [0.001, 0.001, 8.242], [1.977, 0.0, 7.731], [3.008, 1.734, 9.348], [3.005, 5.204, 10.453], [3.994, 3.493, 10.965], [0.988, 1.712, 10.963], [1.028, 5.205, 10.965], [2.017, 3.494, 7.732], [-0.988, 1.712, 7.731], [0.99, 5.191, 16.572], [0.993, 1.72, 15.467], [2.97, 1.72, 14.955], [4.001, 3.453, 16.572], [0.992, 1.719, 17.678], [1.981, 0.007, 18.189], [1.981, 3.431, 18.188], [-0.984, 1.719, 18.189], [0.005, 0.008, 14.957], [0.005, 3.432, 14.955]], "layer": [0, 0, 0, 0, 0, 0, 0, 0, 0, 0, 1, 1, 1, 1, 1, 1, 1, 1, 1, 1]}, "structure": {"lattice_angstrom": [[5.9454, -0.0008, 0.0], [-2.9731, 5.1487, 0.0], [0.0, 0.0, 25.92]], "symbols": ["Zn", "P", "S", "Zn", "P", "S", "S", "S", "S", "S", "Zn", "P", "S", "Zn", "P", "S", "S", "S", "S", "S"], "positions_angstrom": [[-0.003, 3.433, 9.716], [-0.001, -0.002, 8.626], [1.965, -0.001, 8.12], [2.975, 1.714, 9.716], [2.969, 5.143, 10.819], [3.956, 3.44, 11.318], [0.982, 1.702, 11.313], [1.001, 5.145, 11.318], [1.988, 3.444, 8.12], [-0.984, 1.701, 8.12], [0.979, 5.134, 16.202], [0.985, 1.706, 15.099], [2.953, 1.703, 14.6], [3.957, 3.415, 16.202], [0.983, 1.703, 17.292], [1.965, 0.0, 17.798], [1.966, 3.405, 17.798], [-0.983, 1.702, 17.798], [-0.001, -0.001, 14.605], [-0.001, 3.409, 14.6]], "layer": [0, 0, 0, 0, 0, 0, 0, 0, 0, 0, 1, 1, 1, 1, 1, 1, 1, 1, 1, 1]}, "run_times": ["r²SCAN+rVV10 relaxation of the lattice in the DFT code, 2 runs (20 atoms): 193 to 213 s each on 16 vCPUs (AMD EPYC).", "r²SCAN+rVV10 relaxation, 3 runs (10 to 20 atoms): 13 to 91 s each on 16 vCPUs (AMD EPYC).", "r²SCAN+rVV10 single points, 9 runs (20 atoms): 140 to 520 s each on 16 vCPUs (AMD EPYC, Intel Xeon).", "r²SCAN+rVV10 band edges, 4 runs (10 to 20 atoms): 13 to 33 s each on 16 vCPUs (AMD EPYC, Intel Xeon).", "r²SCAN spin–orbit band edges (10 atoms): 38 s on 16 vCPUs (AMD EPYC).", "HSE06 band edges, 2 runs (10 to 20 atoms): 187 to 1,012 s each on 16 vCPUs (AMD EPYC).", "r²SCAN spin–orbit band edges (20 atoms): 67 s on 60 vCPUs (AMD EPYC)."]}